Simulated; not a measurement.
{"formula": "Mn2FeRu", "space_group": "F-43m", "property": "magnetocrystalline anisotropy and orbital moments", "method": {"name": "r²SCAN with spin–orbit coupling, in the projected form, by second variation, summed by tetrahedra", "program": "dft", "known_error": "On 20 ferromagnetic metals in our tests, given their measured structures and orders, it had the measured easy direction for 16 and the anisotropy constant within a factor of two for 10, but another order can reverse its sign. r²SCAN has no unique form for spins that can tilt. On 60 random magnets with small cells, in the DFT code but with smearing, older PAW data and coarser k-meshes, the spin–orbit part in its multicollinear form, which we trust less, differed from the projected form's by a median of 21%, and had the other sign for 6. In the projected form, second variation came within 10% of self-consistent runs for 56 of the 58 of those that had both."}, "notes": ["These values belong to the calculated collinear order, which may well not be the real one, and another order would have others.", "The anisotropy is for 0 K, and includes the dipolar energy. We haven't tested the orbital moments against measurements.", "The remaining notes are on the crystal's structure and ground state.", "r²SCAN puts the magnetic metals Cr, Fe and Co too low in energy beside many of their compounds, so one that has been made can seem unstable, most of all where that element is among its competing phases.", "r²SCAN can give a metal moments that are too large, or that the real one lacks, and can choose the wrong order.", "r²SCAN's large moments on Mn made several metals' volumes over 5% too large in our tests."], "caution": "The crystal's structure or ground state is in some doubt; see the notes after the results.", "values": {"anisotropy_constant_MJ_per_m3": -0.89, "anisotropy_energy_meV_per_magnetic_atom": -0.1, "easy_plane_at_right_angles_to": "[1 −1 −1]", "direction_is_clear_of_the_k_point_error": true, "orbital_moments_μB": {"spins along [1 −1 −1]": {"Mn1": 0.016, "Mn2": 0.016, "Fe": 0.065, "Ru": 0.021}, "spins along [110]": {"Mn1": 0.02, "Mn2": 0.015, "Fe": 0.063, "Ru": 0.005}}}, "structure": {"cell": {"a": 6.017}, "sites": [["Mn", "4a", 0, 0, 0], ["Mn", "4c", 0.25, 0.25, 0.25], ["Fe", "4b", 0.5, 0.5, 0.5], ["Ru", "4d", 0.75, 0.75, 0.75]], "relaxed_in": "r²SCAN", "starting_structure": "a calculated one from the Alexandria database"}, "ground_state": {"method": "r²SCAN", "program": "dft", "energy_above_hull_meV_per_atom": 108, "magnetic_order": "antiferromagnetic"}, "notes_on_the_results": {"notes": ["In the calculated order, spins are opposed in 1/4 of the Fe–Mn2 pairs at 2.61 Å and in 1/4 of the Mn1–Mn2 pairs at 2.61 Å. An element's sites are numbered as they come in the structure. The real crystal's pattern can be another.", "Spin–orbit coupling is added to the collinear state by second variation. In r²SCAN the spin moments within atomic spheres are Mn1 ±3.62, Mn2 ±3.73, Fe ±3.07, Ru ±0.25 μB. The magnetic atoms are taken to be those of Mn1, Mn2 and Fe.", "The spins lie in the plane at right angles to [1 −1 −1]. Along [1 −1 −1] they cost 0.100 meV per magnetic atom more, so K = −0.89 MJ/m³. The order has less symmetry than the crystal, and this is for the domain whose spins are reversed by the shortest step along [011] and kept by that along [101].", "In meV per magnetic atom, the energy along [110] less that along [1 −1 −1] is made of +0.139 from spin–orbit coupling in second variation with smearing, +0.000 from removing the smearing and −0.239 from the dipolar fields between the atoms (without a sample's shape). Half the change in each element's spin–orbit energy is Mn −0.023, Fe +0.074, Ru +0.085. That splits what two elements cause together equally between them, and would add up to the first part if second order were exact.", "Orbital moments are means over a site's atoms, projected on orthogonalised (Löwdin) atomic orbitals, in second variation, and positive where parallel to the atom's spin.", "The dipolar part is summed over the spin density of the run without spin–orbit coupling. It leaves out each atom's field on itself, taking an atom to be all the points that lie nearest to it. With touching spheres as the atoms, it would be −0.241 meV per magnetic atom, in place of −0.239.", "In its projected form, r²SCAN sees the spin density only along the direction that is being tested, so a tilt of the spins away from that direction has no exchange field.", "The finest k-mesh has 3,136 points. The directions' energies are summed on it by tetrahedra, which have no smearing but converge more slowly with the k-mesh. The density, the spin and orbital moments and the elements' shares have a Gaussian smearing of 0.1 eV. The PAW data and the cutoff, of 561 eV, are the defaults of the DFT code.", "The remaining notes are on the crystal's structure and ground state.", "The crystal's relaxation moved far from the starting structure.", "The crystal's relaxation began in space group I-4m2 with 4 atoms in the primitive cell, and ended within 0.03 Å of the higher symmetry of space group F-43m.", "In its magnetic order, a distortion strains the crystal by up to 1.8% and shifts atoms by up to 0.03 Å, which is averaged out in the structure that is given."]}, "run_times": {"this_property": ["r²SCAN single point (8 atoms, 392 k-points, spin-polarised): 13 s on 4 vCPUs (Intel Xeon).", "NumPy and SciPy, dipolar sum over the spin density: 2 s on 4 vCPUs (Intel Xeon).", "r²SCAN single point with force-theorem magnetic anisotropy, continued from the converged state, 2 runs (8 atoms, 392 k-points, spin-polarised): 74 s and 5.2 min (3,136-point k-mesh for the non-self-consistent bands) on 4 vCPUs (Intel Xeon).", "Together these used 27 vCPU-minutes."]}}